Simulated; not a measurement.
{"subject": "Diffusion of Sn along the Σ17 (530)[001] symmetric tilt boundary of Mo (bcc)", "series": ["Solutes and the host's own atoms diffusing along the Σ17 (530)[001] symmetric tilt boundary of Mo (bcc), in which the moving element changes", "Diffusion of Sn along grain boundaries of Mo (bcc), in which the boundary changes", "Diffusion of Sn along the Σ17 (530)[001] symmetric tilt boundary of metals, in which the host changes"], "method": "Plane-wave PAW r²SCAN, at a cutoff of 450 eV, with no spin–orbit coupling, zero-point energy, tunnelling or entropy. The periodic cell has 144 sites and one defect, 9.5 Å from its images. Its size is fixed, as are the atoms at its second boundary, 13.2 Å away. The perfect crystal's cell has 128 sites, and meshes that are about as dense. A learned potential proposed the defect's forms and the hops between them, some of several atoms at once, within about 4.5 Å of the boundary. An optimiser of ours then relaxed on r²SCAN's forces the forms that might be lowest, and the forms and saddles of the lowest routes, aiming at 0.03 eV/Å, on 4 k-points and with a Gaussian smearing of 0.25 eV. Those runs had no spin. It passed by those of the host's hops that the potential, corrected by the case's DFT results, put about 0.3 eV or more under their route's top. Hops in which atoms pass from site to site in a ring round the cell were left out. Each relaxed hop was traced from end to end, in steps that move no atom by more than about 1 Å, so a short one may have no points but its ends and its top. No frequencies were calculated. Each energy is a single point on 25 k-points, with a search for lower electronic states, extrapolated from a smearing of 0.15 eV. There the program solves a few k-points and interpolates to the rest, and the search's trials take a coarser mesh. The other methods are such single points on r²SCAN's deciding structures, on 25 k-points, scaled to their own volume of Mo: PBEsol (300 eV, lengths × 0.9932) and RPBE (300 eV, lengths × 1.008). Lengths, charges and moments are r²SCAN's. A route is a chain of hops that carries Sn on without end, at least partly along the named direction, and its migration barrier is its highest point over that defect's lowest form. A guest and its vacancy or extra atom travel together, within about half the cell's width, so routes on which they part are left out. Each activation energy counts from the lowest state in its own cell, so where the boundary binds the mover it can have a higher one than the crystal and still carry more. An activation energy adds the cost of forming that defect from the lowest state of Sn in the same cell, with the host's atoms taken from or given to the perfect crystal.", "known_errors": "In random cases without a gap, a second search, twice as hard and on another potential, changed the easiest direction's value by 0.03 eV on average (2% of the mean value), and by over 0.1 eV in 4 of 32, and the other direction's by 0.02 eV on average (1% of the mean value), and by over 0.1 eV in 3 of 32. In tests, mostly of metals' grain boundaries, a new search in a cell of about twice the area changed the easiest direction's value by 0.15 eV on average (8% of the mean value), and by over 0.1 eV in 7 of 12, and the other direction's by 0.13 eV on average (6% of the mean value), and by over 0.1 eV in 3 of 11. One ordered boundary or interface at 0 K isn't a real one, which is more disordered and has many routes.", "lab_check": "This sort missed its lab check, of activation energies in metals. Differences between guests in one metal were off by 0.41 eV, or 148% of their measured size. Differences between metals' self-diffusion were off by 0.50 eV, or 54% of their measured size. Most guests' measurements are of the triple product, which includes segregation, and were compared with the route's top over the guest in the perfect crystal. The median of three of our higher-energy boundaries stood for a polycrystal. Each was taken in its easiest direction, though a real polycrystal needs the harder ones too.", "clean_boundary": {"method": "r²SCAN", "crystal": "bcc", "sigma": 17, "disorientation_deg": 28.07, "energy_J_m2": 2.053, "excess_volume_A": 0.22, "work_of_separation_J_m2": 4.55, "roomiest_hole_radius_A": 2.0, "roomiest_hole_radius_in_the_bulk_A": 1.76, "repeat_in_coincidence_cells": 1, "found_by": "A search of 2,924 trials on interatomic potentials, ranked by the learned PET-MAD, varied the grains' slide, the boundary's number of atoms and its repeat, at the crystal's composition. r²SCAN relaxed the lowest candidates, and this is the lowest of those that ended soundly, or the simplest that ties with it."}, "doubts": ["Some of these results are doubtful; see the notes after them."], "in_the_perfect_crystal": [{"defect": "Sn on a site", "searched": {"PET-MAD": {"starts": 5, "forms": 1}, "r²SCAN": {"forms": 1}}, "forms": [{"form": "A", "Sn": {"neighbours_A": {"Mo": [2.8, 2.8, 2.8, 2.8, 2.8, 2.8, 2.8, 2.8, 3.14, 3.14, 3.14, 3.14, 3.14, 3.14]}, "next_atom_beyond_those_A": 4.47, "Voronoi_volume_A3": 16.5, "from_the_nearest_Mo_site_A": 0.0, "Bader_charge_e": -0.22}, "over_the_lowest_form_eV": {"r²SCAN": 0.0}}], "lowest_form_over_the_lowest_state_of_Sn_here_eV": {"r²SCAN": 0.0, "PBEsol": 0.0, "RPBE": 0.0}}, {"defect": "Sn in place of Mo, with one Mo vacancy", "searched": {"PET-MAD": {"starts": 25, "forms": 6, "paths": 15}, "r²SCAN": {"forms": 2, "paths": 2}}, "forms": [{"form": "A", "Sn": {"neighbours_A": {"Mo": [2.75, 2.75, 2.75, 2.87, 2.87, 2.87, 3.0, 3.0, 3.0, 3.01, 3.29, 3.29, 3.3]}, "next_atom_beyond_those_A": 4.22, "Voronoi_volume_A3": 18.6, "from_the_nearest_Mo_site_A": 0.28, "Bader_charge_e": -0.2}, "emptiest_Mo_site_before_it_was_emptied": {"neighbours_A": {"Mo": [2.73, 2.73, 2.73, 2.73, 2.73, 2.73, 2.73, 2.73, 3.15, 3.15, 3.15, 3.15, 3.15, 3.15]}, "next_atom_beyond_those_A": 4.46, "Voronoi_volume_A3": 15.6}, "nearest_atom_to_that_site_now_A": 2.45, "Sn_to_that_A": 2.45, "over_the_lowest_form_eV": {"r²SCAN": 0.0}}, {"form": "B", "Sn": {"neighbours_A": {"Mo": [2.8, 2.8, 2.8, 2.8, 2.8, 2.8, 2.81, 2.81, 3.12, 3.12, 3.12, 3.13, 3.15, 3.15]}, "next_atom_beyond_those_A": 4.45, "Voronoi_volume_A3": 16.5, "from_the_nearest_Mo_site_A": 0.02, "Bader_charge_e": -0.22}, "emptiest_Mo_site_before_it_was_emptied": {"neighbours_A": {"Mo": [2.73, 2.73, 2.73, 2.73, 2.73, 2.73, 2.73, 2.73, 3.15, 3.15, 3.15, 3.15, 3.15, 3.15]}, "next_atom_beyond_those_A": 4.46, "Voronoi_volume_A3": 15.6}, "nearest_atom_to_that_site_now_A": 2.68, "Sn_to_that_A": 4.43, "over_the_lowest_form_eV": {"r²SCAN": 0.63}}], "lowest_form_over_the_lowest_state_of_Sn_here_eV": {"r²SCAN": 2.4, "PBEsol": 2.34, "RPBE": 2.13}, "main_hops": [{"hop": 1, "between_forms": ["A", "A"], "atoms_that_move_A": [["Sn", 2.18]], "Sn_at_the_top": {"neighbours_A": {"Mo": [2.72, 2.72, 2.72, 2.72, 2.72, 2.72]}, "next_atom_beyond_those_A": 3.41, "Voronoi_volume_A3": 20.2, "Bader_charge_e": -0.08}, "top_over_its_two_ends_eV": {"r²SCAN": [0.61, 0.61]}, "top_over_the_lowest_form_eV": {"r²SCAN": 0.61}}, {"hop": 2, "between_forms": ["A", "B"], "atoms_that_move_A": [["Mo", 2.67]], "Mo_at_the_top": {"neighbours_A": {"Mo": [2.63, 2.67, 2.67, 2.7, 2.7, 2.78, 3.18, 3.18], "Sn": [3.08]}, "next_atom_beyond_those_A": 3.58, "Voronoi_volume_A3": 19.2, "Bader_charge_e": 0.11}, "top_over_its_two_ends_eV": {"r²SCAN": [1.75, 1.12]}, "top_over_the_lowest_form_eV": {"r²SCAN": 1.75}}], "lowest_route_in_any_direction": {"hops_in_a_repeat": 7, "repeat_A": 2.74, "highest_hop": 2, "migration_barrier_eV": {"r²SCAN": 1.75, "PBEsol": 1.65, "RPBE": 1.58}}}, {"defect": "Sn as an interstitial, or on a site beside an interstitial Mo atom", "not_calculated": "The learned potential put this defect's forms, and any routes that it found, over 1 eV above another's."}], "at_the_boundary": [{"defect": "Sn on a site", "searched": {"PET-MAD": {"starts": 24, "forms": 8}, "r²SCAN": {"forms": 1}}, "forms": [{"form": "A", "Sn": {"height_A": 0.61, "neighbours_A": {"Mo": [2.77, 2.8, 2.82, 2.83, 2.87, 2.91, 3.08, 3.12, 3.15, 3.16, 3.25, 3.32, 3.33]}, "next_atom_beyond_those_A": 3.49, "Voronoi_volume_A3": 18.6, "from_the_nearest_Mo_site_A": 0.11, "Bader_charge_e": -0.2}, "over_the_lowest_form_eV": {"r²SCAN": 0.0}}], "lowest_form_over_the_lowest_state_of_Sn_here_eV": {"r²SCAN": 0.0, "PBEsol": 0.0, "RPBE": 0.0}}, {"defect": "Sn in place of Mo, with one Mo vacancy", "searched": {"PET-MAD": {"starts": 284, "forms": 249, "paths": 727}, "r²SCAN": {"forms": 18, "paths": 15, "further_tops_looked_at": 20}}, "forms": [{"form": "A", "Sn": {"height_A": 0.63, "neighbours_A": {"Mo": [2.8, 2.85, 2.87, 2.89, 2.92, 2.96, 2.99, 2.99, 3.16, 3.21, 3.38, 3.52]}, "next_atom_beyond_those_A": 3.59, "Voronoi_volume_A3": 20.0, "from_the_nearest_Mo_site_A": 0.42, "Bader_charge_e": -0.2}, "emptiest_Mo_site_before_it_was_emptied": {"height_A": 0.52, "neighbours_A": {"Mo": [2.45, 2.52, 2.68, 2.74, 2.75, 2.79, 2.9, 2.99, 3.07, 3.15, 3.15, 3.2]}, "next_atom_beyond_those_A": 3.53, "Voronoi_volume_A3": 15.9}, "nearest_atom_to_that_site_now_A": 2.1, "Sn_to_that_A": 2.34, "over_the_lowest_form_eV": {"r²SCAN": 0.0}}, {"form": "B", "Sn": {"height_A": 0.51, "neighbours_A": {"Mo": [2.79, 2.8, 2.83, 2.84, 2.94, 2.95, 3.03, 3.08, 3.21, 3.29, 3.38, 3.46]}, "next_atom_beyond_those_A": 3.59, "Voronoi_volume_A3": 19.9, "from_the_nearest_Mo_site_A": 0.33, "Bader_charge_e": -0.24}, "emptiest_Mo_site_before_it_was_emptied": {"height_A": 0.52, "neighbours_A": {"Mo": [2.45, 2.52, 2.68, 2.74, 2.75, 2.79, 2.9, 2.99, 3.07, 3.15, 3.15, 3.2]}, "next_atom_beyond_those_A": 3.53, "Voronoi_volume_A3": 15.9}, "nearest_atom_to_that_site_now_A": 2.16, "Sn_to_that_A": 2.39, "over_the_lowest_form_eV": {"r²SCAN": 0.04}}, {"form": "C", "Sn": {"height_A": 0.17, "neighbours_A": {"Mo": [2.79, 2.81, 2.88, 2.9, 2.91, 2.95, 3.06, 3.09, 3.17, 3.23, 3.45]}, "next_atom_beyond_those_A": 3.62, "Voronoi_volume_A3": 20.3, "from_the_nearest_Mo_site_A": 0.84, "Bader_charge_e": -0.17}, "emptiest_Mo_site_before_it_was_emptied": {"height_A": 1.61, "neighbours_A": {"Mo": [2.45, 2.57, 2.65, 2.68, 2.7, 2.71, 2.9, 3.04, 3.06]}, "next_atom_beyond_those_A": 3.15, "Voronoi_volume_A3": 15.4}, "nearest_atom_to_that_site_now_A": 1.62, "Sn_to_that_A": 1.62, "over_the_lowest_form_eV": {"r²SCAN": 0.08}}, {"form": "D", "Sn": {"height_A": 0.53, "neighbours_A": {"Mo": [2.58, 2.59, 2.8, 2.81, 2.84, 2.89, 2.96, 2.99, 3.02, 3.05, 3.09]}, "next_atom_beyond_those_A": 3.84, "Voronoi_volume_A3": 17.3, "from_the_nearest_Mo_site_A": 0.21, "Bader_charge_e": -0.44}, "emptiest_Mo_site_before_it_was_emptied": {"height_A": 0.52, "neighbours_A": {"Mo": [2.45, 2.52, 2.68, 2.74, 2.75, 2.79, 2.9, 2.99, 3.07, 3.15, 3.15, 3.2]}, "next_atom_beyond_those_A": 3.53, "Voronoi_volume_A3": 15.9}, "nearest_atom_to_that_site_now_A": 2.09, "Sn_to_that_A": 3.28, "over_the_lowest_form_eV": {"r²SCAN": 0.84}}, {"form": "E", "Sn": {"height_A": 0.56, "neighbours_A": {"Mo": [2.6, 2.62, 2.82, 2.83, 2.84, 2.88, 2.95, 2.96, 3.03, 3.07, 3.13, 3.17]}, "next_atom_beyond_those_A": 3.97, "Voronoi_volume_A3": 17.1, "from_the_nearest_Mo_site_A": 0.18, "Bader_charge_e": -0.37}, "emptiest_Mo_site_before_it_was_emptied": {"height_A": 1.61, "neighbours_A": {"Mo": [2.45, 2.57, 2.65, 2.68, 2.7, 2.71, 2.9, 3.04, 3.06]}, "next_atom_beyond_those_A": 3.15, "Voronoi_volume_A3": 15.4}, "nearest_atom_to_that_site_now_A": 1.95, "Sn_to_that_A": 4.44, "over_the_lowest_form_eV": {"r²SCAN": 0.86}}, {"form": "F", "Sn": {"height_A": 0.62, "neighbours_A": {"Mo": [2.77, 2.78, 2.78, 2.82, 2.91, 2.92, 2.99, 3.03, 3.14, 3.15, 3.16, 3.24, 3.33, 3.43]}, "next_atom_beyond_those_A": 3.8, "Voronoi_volume_A3": 18.1, "from_the_nearest_Mo_site_A": 0.16, "Bader_charge_e": -0.18}, "emptiest_Mo_site_before_it_was_emptied": {"height_A": 2.58, "neighbours_A": {"Mo": [2.52, 2.64, 2.65, 2.73, 2.73, 2.75, 2.75, 2.85, 3.11, 3.12, 3.15, 3.15, 3.29]}, "next_atom_beyond_those_A": 3.8, "Voronoi_volume_A3": 15.5}, "nearest_atom_to_that_site_now_A": 1.83, "Sn_to_that_A": 4.5, "over_the_lowest_form_eV": {"r²SCAN": 1.16}}, {"form": "G", "Sn": {"height_A": 0.32, "neighbours_A": {"Mo": [2.79, 2.81, 2.83, 2.84, 3.09, 3.1, 3.14, 3.17, 3.18, 3.2, 3.29]}, "next_atom_beyond_those_A": 3.56, "Voronoi_volume_A3": 21.4, "from_the_nearest_Mo_site_A": 0.39, "Bader_charge_e": -0.13}, "emptiest_Mo_site_before_it_was_emptied": {"height_A": 1.95, "neighbours_A": {"Mo": [2.64, 2.65, 2.7, 2.73, 2.83, 2.85, 2.87, 2.99, 3.15, 3.15, 3.2, 3.2, 3.21, 3.25]}, "next_atom_beyond_those_A": 4.07, "Voronoi_volume_A3": 16.7}, "nearest_atom_to_that_site_now_A": 2.49, "Sn_to_that_A": 2.49, "over_the_lowest_form_eV": {"r²SCAN": 1.23}}], "lowest_form_over_the_lowest_state_of_Sn_here_eV": {"r²SCAN": 0.9, "PBEsol": 0.95, "RPBE": 0.82}, "main_hops": [{"hop": 1, "between_forms": ["A", "one that isn't listed"], "atoms_that_move_A": [["Mo", 2.52], ["Sn", 2.2]], "Sn_at_the_top": {"height_A": 0.5, "neighbours_A": {"Mo": [2.66, 2.74, 2.78, 2.84, 2.84, 2.85, 2.86, 2.88]}, "next_atom_beyond_those_A": 3.33, "Voronoi_volume_A3": 18.9, "Bader_charge_e": -0.31}, "top_over_the_lowest_form_eV": {"r²SCAN": 1.84}}, {"hop": 2, "between_forms": ["B", "D"], "atoms_that_move_A": [["Mo", 2.87], ["Sn", 2.33]], "Sn_at_the_top": {"height_A": 0.56, "neighbours_A": {"Mo": [2.64, 2.66, 2.75, 2.81, 2.85, 2.97, 2.98, 3.0, 3.09, 3.27, 3.41]}, "next_atom_beyond_those_A": 3.92, "Voronoi_volume_A3": 19.2, "Bader_charge_e": -0.31}, "top_over_its_two_ends_eV": {"r²SCAN": [1.86, 1.06]}, "top_over_the_lowest_form_eV": {"r²SCAN": 1.9}}, {"hop": 3, "between_forms": ["one that isn't listed", "one that isn't listed"], "atoms_that_move_A": [["Mo", 1.22], ["Mo", 1.1]], "Mo_at_the_top": {"height_A": 1.66, "neighbours_A": {"Mo": [2.55, 2.61, 2.62, 2.67, 2.75, 2.76, 2.76, 2.95, 3.15]}, "next_atom_beyond_those_A": 3.23, "Voronoi_volume_A3": 16.5, "Bader_charge_e": -0.07}, "top_over_the_lowest_form_eV": {"r²SCAN": 1.92}}, {"hop": 4, "between_forms": ["B", "E"], "atoms_that_move_A": [["Mo", 2.43], ["Sn", 2.31]], "Sn_at_the_top": {"height_A": 0.59, "neighbours_A": {"Mo": [2.63, 2.78, 2.78, 2.79, 2.88, 2.93, 2.94, 2.95, 3.21]}, "next_atom_beyond_those_A": 3.5, "Voronoi_volume_A3": 19.2, "Bader_charge_e": -0.31}, "top_over_its_two_ends_eV": {"r²SCAN": [1.88, 1.06]}, "top_over_the_lowest_form_eV": {"r²SCAN": 1.92}}, {"hop": 5, "between_forms": ["one that isn't listed", "one that isn't listed"], "atoms_that_move_A": [["Mo", 2.59]], "Mo_at_the_top": {"height_A": 0.62, "neighbours_A": {"Mo": [2.47, 2.62, 2.68, 2.72, 2.74, 2.8, 3.06]}, "next_atom_beyond_those_A": 3.35, "Voronoi_volume_A3": 19.5, "Bader_charge_e": 0.01}, "top_over_the_lowest_form_eV": {"r²SCAN": 1.97}}, {"hop": 6, "between_forms": ["one that isn't listed", "one that isn't listed"], "atoms_that_move_A": [["Mo", 1.47], ["Mo", 1.21]], "Mo_at_the_top": {"height_A": 2.32, "neighbours_A": {"Mo": [2.57, 2.59, 2.72, 2.72, 2.77, 3.0, 3.18], "Sn": [2.85]}, "next_atom_beyond_those_A": 3.27, "Voronoi_volume_A3": 18.1, "Bader_charge_e": 0.03}, "top_over_the_lowest_form_eV": {"r²SCAN": 1.98}}, {"hop": 7, "between_forms": ["G", "F"], "atoms_that_move_A": [["Mo", 2.23]], "Mo_at_the_top": {"height_A": 2.26, "neighbours_A": {"Mo": [2.52, 2.67, 2.72, 2.76, 2.78, 2.99, 3.1, 3.22]}, "next_atom_beyond_those_A": 3.42, "Voronoi_volume_A3": 19.5, "Bader_charge_e": 0.13}, "top_over_its_two_ends_eV": {"r²SCAN": [0.83, 0.9]}, "top_over_the_lowest_form_eV": {"r²SCAN": 2.06}}], "lowest_route_along_[001]": {"hops_in_a_repeat": 5, "repeat_A": {"[001]": 3.15, "[3-50]": 0.0}, "highest_hop": 4, "migration_barrier_eV": {"r²SCAN": 1.92, "PBEsol": 1.92, "RPBE": 1.78}}, "lowest_route_along_[3-50]": {"hops_in_a_repeat": 22, "repeat_A": {"[001]": 4.73, "[3-50]": 9.19}, "highest_hop": 7, "migration_barrier_eV": {"r²SCAN": 2.06, "PBEsol": 1.96, "RPBE": 1.84}}}, {"defect": "Sn as an interstitial, or on a site beside an interstitial Mo atom", "searched": {"PET-MAD": {"starts": 202, "forms": 54, "paths": 934}, "r²SCAN": {"forms": 19, "paths": 19, "further_tops_looked_at": 20}}, "forms": [{"form": "A", "Sn": {"height_A": 0.66, "neighbours_A": {"Mo": [2.78, 2.8, 2.81, 2.82, 2.88, 2.88, 2.91, 3.02, 3.03, 3.07, 3.35, 3.36]}, "next_atom_beyond_those_A": 3.51, "Voronoi_volume_A3": 18.4, "from_the_nearest_Mo_site_A": 0.27, "Bader_charge_e": -0.17}, "Mo_atom_farthest_off_a_site": {"height_A": 0.37, "neighbours_A": {"Mo": [2.33, 2.38, 2.59, 2.66, 2.71, 2.73, 2.77, 2.84, 2.94, 2.94]}, "next_atom_beyond_those_A": 3.55, "Voronoi_volume_A3": 14.2, "from_the_nearest_Mo_site_A": 1.38}, "Sn_to_that_A": 4.45, "host_atoms_well_off_their_sites": 2, "over_the_lowest_form_eV": {"r²SCAN": 0.0}}, {"form": "B", "Sn": {"height_A": 1.67, "neighbours_A": {"Mo": [2.69, 2.72, 2.73, 2.85, 2.86, 2.87, 2.89, 3.09, 3.21, 3.25, 3.28, 3.3]}, "next_atom_beyond_those_A": 3.42, "Voronoi_volume_A3": 18.1, "from_the_nearest_Mo_site_A": 0.4, "Bader_charge_e": -0.14}, "Mo_atom_farthest_off_a_site": {"height_A": 0.56, "neighbours_A": {"Mo": [2.32, 2.38, 2.57, 2.62, 2.73, 2.83, 2.86, 2.89, 2.91], "Sn": [2.69]}, "next_atom_beyond_those_A": 3.84, "Voronoi_volume_A3": 14.1, "from_the_nearest_Mo_site_A": 1.57}, "Sn_to_that_A": 2.69, "host_atoms_well_off_their_sites": 2, "over_the_lowest_form_eV": {"r²SCAN": 0.56}}, {"form": "C", "Sn": {"height_A": 1.65, "neighbours_A": {"Mo": [2.57, 2.66, 2.75, 2.75, 2.77, 2.9, 2.9, 3.1, 3.14, 3.18, 3.19, 3.2]}, "next_atom_beyond_those_A": 3.71, "Voronoi_volume_A3": 17.1, "from_the_nearest_Mo_site_A": 0.16, "Bader_charge_e": -0.34}, "Mo_atom_farthest_off_a_site": {"height_A": 0.54, "neighbours_A": {"Mo": [2.35, 2.35, 2.62, 2.63, 2.68, 2.7, 2.82, 2.85, 2.89, 2.91]}, "next_atom_beyond_those_A": 3.84, "Voronoi_volume_A3": 14.1, "from_the_nearest_Mo_site_A": 1.5}, "Sn_to_that_A": 4.02, "host_atoms_well_off_their_sites": 2, "over_the_lowest_form_eV": {"r²SCAN": 0.73}}, {"form": "D", "Sn": {"height_A": 0.28, "neighbours_A": {"Mo": [2.47, 2.51, 2.68, 2.7, 2.77, 2.78, 2.81, 2.81, 2.94, 3.06]}, "next_atom_beyond_those_A": 3.48, "Voronoi_volume_A3": 15.5, "from_the_nearest_Mo_site_A": 1.4, "Bader_charge_e": -0.41}, "host_atoms_well_off_their_sites": 1, "over_the_lowest_form_eV": {"r²SCAN": 1.01}}, {"form": "E", "Sn": {"height_A": 1.25, "neighbours_A": {"Mo": [2.47, 2.54, 2.67, 2.71, 2.75, 2.86, 2.86, 2.88, 2.94]}, "next_atom_beyond_those_A": 3.18, "Voronoi_volume_A3": 16.0, "from_the_nearest_Mo_site_A": 1.05, "Bader_charge_e": -0.34}, "Mo_atom_farthest_off_a_site": {"height_A": 0.34, "neighbours_A": {"Mo": [2.35, 2.51, 2.66, 2.71, 2.74, 2.91, 2.93, 2.96, 3.01], "Sn": [2.47]}, "next_atom_beyond_those_A": 3.47, "Voronoi_volume_A3": 14.9, "from_the_nearest_Mo_site_A": 1.44}, "Sn_to_that_A": 2.47, "host_atoms_well_off_their_sites": 1, "over_the_lowest_form_eV": {"r²SCAN": 1.1}}], "lowest_form_over_the_lowest_state_of_Sn_here_eV": {"r²SCAN": 1.41, "PBEsol": 1.45, "RPBE": 1.32}, "main_hops": [{"hop": 1, "between_forms": ["one that isn't listed", "D"], "atoms_that_move_A": [["Sn", 2.75], ["Mo", 2.2], ["Mo", 0.93], ["Mo", 0.84]], "Sn_at_the_top": {"height_A": 1.48, "neighbours_A": {"Mo": [2.54, 2.54, 2.67, 2.67, 2.73, 2.78, 2.89]}, "next_atom_beyond_those_A": 3.23, "Voronoi_volume_A3": 17.7, "Bader_charge_e": -0.18}, "top_over_the_lowest_form_eV": {"r²SCAN": 1.91}}, {"hop": 2, "between_forms": ["D", "B"], "atoms_that_move_A": [["Mo", 2.64], ["Sn", 1.59], ["Mo", 1.2]], "Sn_at_the_top": {"height_A": 0.86, "neighbours_A": {"Mo": [2.55, 2.59, 2.61, 2.7, 2.74, 2.8, 2.81, 2.85, 2.88, 3.11]}, "next_atom_beyond_those_A": 3.45, "Voronoi_volume_A3": 16.0, "Bader_charge_e": -0.35}, "top_over_its_two_ends_eV": {"r²SCAN": [0.94, 1.38]}, "top_over_the_lowest_form_eV": {"r²SCAN": 1.94}}, {"hop": 3, "between_forms": ["E", "C"], "atoms_that_move_A": [["Mo", 2.37], ["Sn", 2.27], ["Mo", 1.76], ["Mo", 1.34]], "Sn_at_the_top": {"height_A": 1.59, "neighbours_A": {"Mo": [2.58, 2.62, 2.66, 2.67, 2.68, 2.75, 2.84, 2.85]}, "next_atom_beyond_those_A": 3.28, "Voronoi_volume_A3": 16.7, "Bader_charge_e": -0.36}, "top_over_its_two_ends_eV": {"r²SCAN": [0.92, 1.29]}, "top_over_the_lowest_form_eV": {"r²SCAN": 2.02}}], "lowest_route_along_[001]": {"hops_in_a_repeat": 5, "repeat_A": {"[001]": 3.15, "[3-50]": 0.0}, "highest_hop": 2, "migration_barrier_eV": {"r²SCAN": 1.94, "PBEsol": 1.96, "RPBE": 1.83}}, "lowest_route_along_[3-50]": {"hops_in_a_repeat": 20, "repeat_A": {"[001]": 1.57, "[3-50]": 9.19}, "highest_hop": 3, "migration_barrier_eV": {"r²SCAN": 2.02, "PBEsol": 1.96, "RPBE": 1.83}}}], "result": {"in the perfect crystal": {"carried_in_r²SCAN_by": "Sn in place of Mo, with one Mo vacancy", "activation_energy_eV": {"r²SCAN": 4.16, "PBEsol": 3.99, "RPBE": 3.71}}, "along [001]": {"carried_in_r²SCAN_by": "Sn in place of Mo, with one Mo vacancy", "activation_energy_eV": {"r²SCAN": 2.82, "PBEsol": 2.86, "RPBE": 2.6}}, "along [3-50]": {"carried_in_r²SCAN_by": "Sn in place of Mo, with one Mo vacancy", "activation_energy_eV": {"r²SCAN": 2.96, "PBEsol": 2.9, "RPBE": 2.66}}, "segregation_energy_eV_negative_if_bound": {"r²SCAN": -0.75, "PBEsol": -0.77, "RPBE": -0.78}, "easiest_top_over_the_lowest_state_in_the_perfect_crystal_eV": {"r²SCAN": 2.07, "PBEsol": 2.09, "RPBE": 1.81}, "easiest_direction_less_the_perfect_crystal_eV": {"r²SCAN": -1.34, "PBEsol": -1.13, "RPBE": -1.11}, "agreement": "The methods agree on the sign. In r²SCAN, PBEsol and RPBE the activation energy is lower along the boundary. They span 0.23 eV, or 17% of the largest.", "with_the_segregation_energy_counted": {"about": "That difference plus the segregation energy is the change in the activation energy of the flux of Sn, while it's dilute and in equilibrium with the perfect crystal. A strongly bound one soon fills its sites, and then gains less.", "easiest_direction_less_the_perfect_crystal_eV": {"r²SCAN": -2.09, "PBEsol": -1.9, "RPBE": -1.9}, "agreement": "The methods agree on the sign. In r²SCAN, PBEsol and RPBE that flux has a lower activation energy along the boundary. They span 0.19 eV, or 9% of the largest."}, "log10_rates": {"about": "The common logarithm of (kT/h) exp(−E/kT), per second, with that activation energy as E. The prefactor is assumed, and entropies and correlation are left out, so it may be off by a few powers of ten.", "at_100_C": {"easiest direction": {"r²SCAN": -25.2, "PBEsol": -25.7, "RPBE": -22.2, "spread": 3.5}, "perfect crystal": {"r²SCAN": -43.3, "PBEsol": -41.0, "RPBE": -37.2, "spread": 6.1}}, "at_400_C": {"easiest direction": {"r²SCAN": -8.0, "PBEsol": -8.3, "RPBE": -6.3, "spread": 2.0}, "perfect crystal": {"r²SCAN": -18.0, "PBEsol": -16.7, "RPBE": -14.6, "spread": 3.4}}}}, "structures": {"of": "Sn in place of Mo, with one Mo vacancy, at the boundary, relaxed in r²SCAN", "cell_A": [[9.4523, 0.0, 0.0], [4.7262, 9.186, 0.0], [0.0, 0.0, 26.3686]], "boundary_at_z_A": 13.18, "symbols": "Mo Mo Mo Mo Mo Mo Mo Mo Mo Mo Mo Mo Mo Mo Mo Mo Mo Mo Mo Mo Mo Mo Mo Mo Mo Mo Mo Mo Mo Mo Mo Mo Mo Mo Mo Mo Mo Mo Mo Mo Mo Mo Mo Mo Mo Mo Mo Mo Mo Mo Mo Mo Mo Mo Mo Mo Mo Mo Mo Mo Mo Mo Mo Mo Mo Mo Mo Mo Mo Mo Mo Mo Mo Mo Mo Mo Mo Mo Mo Mo Mo Mo Mo Mo Mo Mo Mo Mo Mo Mo Mo Mo Mo Mo Mo Mo Mo Mo Mo Mo Mo Mo Mo Mo Mo Mo Mo Mo Mo Mo Mo Mo Mo Mo Mo Mo Mo Mo Mo Mo Mo Mo Mo Mo Mo Mo Mo Mo Mo Mo Mo Mo Mo Mo Mo Mo Mo Mo Mo Mo Mo Mo Sn", "lowest_form_A": [[0.13, 4.9, 0.52], [1.66, 7.1, 0.65], [2.12, 0.15, 1.61], [0.5, 2.29, 1.95], [-0.29, 6.89, 24.42], [1.33, 4.75, 24.76], [2.45, 2.51, 25.72], [0.92, 0.31, 25.84], [3.28, 4.9, 0.52], [4.81, 7.1, 0.65], [5.27, 0.15, 1.61], [3.65, 2.29, 1.95], [2.86, 6.89, 24.42], [4.48, 4.75, 24.76], [5.6, 2.51, 25.72], [4.07, 0.31, 25.84], [6.44, 4.9, 0.52], [7.96, 7.1, 0.65], [8.42, 0.15, 1.61], [6.8, 2.29, 1.95], [6.01, 6.89, 24.42], [7.63, 4.75, 24.76], [8.75, 2.51, 25.72], [7.22, 0.31, 25.84], [1.89, 4.45, 2.58], [0.32, 6.64, 3.04], [-1.17, 8.76, 3.65], [1.97, 1.77, 4.18], [0.37, 3.91, 4.7], [1.94, 6.08, 5.25], [0.37, 8.23, 5.8], [0.36, 1.21, 6.32], [1.93, 3.36, 6.88], [0.35, 5.52, 7.39], [-1.22, 7.68, 7.95], [1.94, 0.66, 8.49], [0.32, 2.8, 9.03], [1.89, 4.99, 9.53], [0.38, 7.14, 10.1], [0.44, 0.13, 10.56], [1.82, 2.28, 11.28], [0.2, 4.42, 11.59], [-1.03, 6.67, 12.38], [1.51, 4.34, 13.72], [-0.12, 2.16, 13.94], [-0.39, 9.04, 14.48], [1.12, 6.87, 15.23], [-0.29, 4.75, 15.79], [1.29, 2.56, 16.23], [2.82, 0.43, 16.72], [-0.38, 7.45, 17.31], [1.23, 5.27, 17.9], [-0.34, 3.1, 18.42], [1.22, 0.95, 18.96], [1.21, 7.98, 19.48], [-0.36, 5.82, 20.04], [1.21, 3.65, 20.58], [2.78, 1.49, 21.12], [-0.38, 8.52, 21.66], [1.22, 6.37, 22.19], [-0.35, 4.17, 22.72], [1.13, 2.05, 23.32], [1.12, 9.04, 23.78], [5.04, 4.44, 2.58], [3.47, 6.64, 3.05], [1.98, 8.76, 3.65], [5.12, 1.77, 4.19], [3.52, 3.91, 4.71], [5.09, 6.08, 5.24], [3.52, 8.24, 5.81], [3.52, 1.21, 6.34], [5.08, 3.36, 6.89], [3.5, 5.53, 7.4], [1.94, 7.69, 7.97], [5.09, 0.66, 8.53], [3.48, 2.8, 9.06], [5.04, 4.99, 9.56], [3.55, 7.15, 10.15], [3.59, 0.12, 10.62], [4.96, 2.24, 11.33], [3.32, 4.48, 11.63], [3.94, 8.96, 12.67], [4.62, 4.25, 13.72], [3.02, 2.11, 13.89], [2.69, 9.04, 14.78], [4.31, 6.89, 15.15], [2.88, 4.74, 15.8], [4.44, 2.54, 16.21], [5.92, 0.43, 16.77], [2.78, 7.42, 17.36], [4.39, 5.27, 17.89], [2.81, 3.1, 18.41], [4.37, 0.95, 18.94], [4.36, 7.98, 19.48], [2.79, 5.82, 20.05], [4.36, 3.64, 20.57], [5.93, 1.49, 21.12], [2.77, 8.52, 21.66], [4.38, 6.37, 22.19], [2.8, 4.17, 22.72], [4.28, 2.05, 23.32], [4.27, 9.04, 23.78], [8.19, 4.44, 2.58], [6.62, 6.64, 3.04], [5.13, 8.75, 3.65], [8.28, 1.77, 4.18], [6.67, 3.91, 4.71], [8.24, 6.08, 5.24], [6.67, 8.23, 5.79], [6.66, 1.21, 6.34], [8.23, 3.36, 6.88], [6.65, 5.52, 7.4], [5.09, 7.68, 7.95], [8.21, 0.66, 8.54], [6.62, 2.79, 9.06], [8.19, 4.98, 9.53], [6.7, 7.11, 10.12], [6.66, 0.13, 10.74], [8.11, 2.28, 11.3], [6.5, 4.44, 11.6], [5.31, 6.64, 12.46], [6.95, 8.83, 12.62], [7.76, 4.3, 13.72], [6.18, 2.05, 13.86], [5.81, 9.08, 14.75], [7.47, 6.94, 15.07], [6.02, 4.75, 15.76], [7.57, 2.55, 16.23], [9.09, 0.44, 16.81], [5.93, 7.43, 17.32], [7.53, 5.28, 17.87], [5.96, 3.1, 18.41], [7.51, 0.96, 18.96], [7.52, 7.99, 19.47], [5.94, 5.82, 20.05], [7.51, 3.65, 20.57], [9.08, 1.49, 21.13], [5.93, 8.52, 21.66], [7.53, 6.37, 22.18], [5.95, 4.17, 22.72], [7.44, 2.05, 23.33], [7.42, 9.04, 23.78], [1.95, 6.93, 12.55]], "top_of_the_easiest_route_A": [[0.13, 4.9, 0.52], [1.66, 7.1, 0.65], [2.12, 0.15, 1.61], [0.5, 2.29, 1.95], [-0.29, 6.89, 24.42], [1.33, 4.75, 24.76], [2.45, 2.51, 25.72], [0.92, 0.31, 25.84], [3.28, 4.9, 0.52], [4.81, 7.1, 0.65], [5.27, 0.15, 1.61], [3.65, 2.29, 1.95], [2.86, 6.89, 24.42], [4.48, 4.75, 24.76], [5.6, 2.51, 25.72], [4.07, 0.31, 25.84], [6.44, 4.9, 0.52], [7.96, 7.1, 0.65], [8.42, 0.15, 1.61], [6.8, 2.29, 1.95], [6.01, 6.89, 24.42], [7.63, 4.75, 24.76], [8.75, 2.51, 25.72], [7.22, 0.31, 25.84], [1.9, 4.44, 2.58], [0.34, 6.63, 3.04], [-1.15, 8.74, 3.64], [1.99, 1.76, 4.18], [0.39, 3.9, 4.7], [1.96, 6.06, 5.24], [0.4, 8.21, 5.79], [0.39, 1.19, 6.33], [1.96, 3.35, 6.87], [0.4, 5.5, 7.38], [-1.17, 7.64, 7.92], [1.97, 0.65, 8.48], [0.36, 2.8, 9.07], [1.91, 4.95, 9.55], [0.49, 7.09, 10.01], [0.5, 0.08, 10.59], [1.76, 2.27, 11.29], [-0.2, 5.34, 11.92], [1.31, 4.17, 13.56], [-0.21, 2.04, 14.01], [-0.53, 9.17, 14.8], [1.11, 6.9, 15.18], [-0.34, 4.77, 15.75], [1.21, 2.59, 16.25], [2.73, 0.46, 16.83], [-0.41, 7.45, 17.35], [1.18, 5.29, 17.88], [-0.39, 3.13, 18.42], [1.17, 0.97, 18.98], [1.17, 8.0, 19.5], [-0.39, 5.83, 20.05], [1.18, 3.67, 20.58], [2.75, 1.51, 21.13], [-0.4, 8.53, 21.67], [1.21, 6.38, 22.19], [-0.37, 4.18, 22.72], [1.12, 2.06, 23.33], [1.11, 9.05, 23.79], [5.05, 4.43, 2.58], [3.49, 6.63, 3.04], [2.0, 8.75, 3.64], [5.14, 1.76, 4.18], [3.54, 3.9, 4.71], [5.12, 6.06, 5.24], [3.55, 8.21, 5.8], [3.55, 1.19, 6.32], [5.11, 3.35, 6.87], [3.54, 5.51, 7.41], [2.0, 7.67, 7.95], [5.16, 0.65, 8.48], [3.52, 2.78, 9.01], [5.08, 4.96, 9.54], [3.62, 7.1, 10.17], [3.61, 0.11, 10.47], [4.97, 2.19, 11.3], [3.36, 4.37, 11.55], [2.66, 6.48, 12.96], [3.94, 8.82, 12.67], [4.54, 4.26, 13.7], [2.9, 2.15, 13.96], [2.63, 9.08, 14.76], [4.28, 6.91, 15.15], [2.78, 4.77, 15.72], [4.37, 2.62, 16.26], [5.88, 0.46, 16.82], [2.74, 7.44, 17.34], [4.34, 5.3, 17.88], [2.76, 3.14, 18.42], [4.33, 0.98, 18.98], [4.33, 8.0, 19.5], [2.76, 5.84, 20.05], [4.33, 3.67, 20.58], [5.9, 1.51, 21.13], [2.75, 8.53, 21.67], [4.36, 6.38, 22.19], [2.78, 4.18, 22.72], [4.27, 2.06, 23.33], [4.26, 9.04, 23.78], [8.2, 4.43, 2.58], [6.64, 6.63, 3.04], [5.15, 8.75, 3.65], [8.29, 1.76, 4.18], [6.69, 3.9, 4.7], [8.26, 6.06, 5.23], [6.7, 8.21, 5.79], [6.7, 1.19, 6.32], [8.26, 3.34, 6.87], [6.69, 5.5, 7.39], [5.14, 7.65, 7.97], [8.29, 0.65, 8.52], [6.66, 2.76, 9.04], [8.23, 4.93, 9.53], [6.76, 7.06, 10.17], [6.81, 0.14, 10.69], [8.23, 2.32, 11.33], [6.47, 4.34, 11.58], [5.68, 6.63, 12.67], [7.07, 8.91, 12.61], [7.68, 4.24, 13.7], [6.11, 2.08, 13.9], [5.82, 9.07, 14.75], [7.44, 6.94, 15.1], [5.96, 4.78, 15.74], [7.51, 2.58, 16.25], [9.03, 0.44, 16.81], [5.9, 7.44, 17.34], [7.49, 5.3, 17.88], [5.91, 3.14, 18.42], [7.47, 0.97, 18.97], [7.48, 7.99, 19.49], [5.91, 5.83, 20.05], [7.48, 3.67, 20.58], [9.05, 1.51, 21.13], [5.9, 8.53, 21.67], [7.51, 6.38, 22.19], [5.94, 4.18, 22.72], [7.42, 2.06, 23.33], [7.41, 9.04, 23.79], [0.44, 8.14, 12.6]]}, "notes_on_the_results": {"doubts": ["For Sn as an interstitial, or on a site beside an interstitial Mo atom, at the boundary: its highest hop along [3-50] moves 4 atoms at once, by 7.7 Å in all, in a cell only 9.5 Å wide, so its barrier may depend on that width."]}, "run_times": ["search for forms and paths on the learned potential PET-MAD, 28 runs (127 to 145 atoms): 2 to 3,852 s each on 8 vCPUs (AMD EPYC, AMD EPYC 9755).", "search for forms and paths on the learned potential PET-MAD, 2 runs (143 to 145 atoms): 4,086 to 6,601 s each on 16 vCPUs (AMD EPYC 9755).", "force constants on the learned potential PET-MAD, from which DFT's optimiser starts, 23 runs (143 to 145 atoms): 49 to 298 s each on 8 vCPUs (AMD EPYC 9755).", "r²SCAN relaxations of forms, paths and saddles in the DFT code, 30 runs (143 to 145 atoms): 13 to 153 s each on one H100.", "r²SCAN single point, with a search for lower electronic states, in the DFT code, 28 runs (127 to 145 atoms): 33 to 62 s each on one H100.", "PBEsol stresses of the perfect crystal, for its lattice, in the DFT code (1 atoms): 5 s on 16 vCPUs (AMD EPYC).", "PBEsol single point, with a search for lower electronic states, in the DFT code, 12 runs (127 to 145 atoms): 21 to 37 s each on one H100.", "RPBE stresses of the perfect crystal, for its lattice, in the DFT code (1 atoms): 4 s on 16 vCPUs (AMD EPYC).", "RPBE single point, with a search for lower electronic states, in the DFT code, 12 runs (127 to 145 atoms): 15 to 26 s each on one H100.", "r²SCAN single point, with a search for lower electronic states, in the DFT code (144 atoms): 51 s on one H200.", "PBEsol single point, with a search for lower electronic states, in the DFT code (144 atoms): 20 s on one H200.", "RPBE single point, with a search for lower electronic states, in the DFT code (144 atoms): 23 s on one H200.", "r²SCAN relaxations of forms, paths and saddles in the DFT code, 5 runs (127 to 128 atoms): 363 to 1,243 s each on 8 vCPUs (AMD EPYC 9755).", "r²SCAN single point, with a search for lower electronic states, in the DFT code (128 atoms): 265 s on 16 vCPUs (AMD EPYC).", "PBEsol single point, with a search for lower electronic states, in the DFT code (128 atoms): 143 s on 16 vCPUs (AMD EPYC).", "RPBE single point, with a search for lower electronic states, in the DFT code (128 atoms): 108 s on 16 vCPUs (AMD EPYC)."]}